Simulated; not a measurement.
{"formula": "LaFeGe", "space_group": "P4/nmm", "property": "magnetocrystalline anisotropy and orbital moments", "method": {"name": "r²SCAN with spin–orbit coupling, in the projected form, by second variation, summed by tetrahedra", "program": "dft", "known_error": "On 20 ferromagnetic metals in our tests, given their measured structures and orders, it had the measured easy direction for 16 and the anisotropy constant within a factor of two for 10, but another order can reverse its sign. r²SCAN has no unique form for spins that can tilt. On 60 random magnets with small cells, in the DFT code but with smearing, older PAW data and coarser k-meshes, the spin–orbit part in its multicollinear form, which we trust less, differed from the projected form's by a median of 21%, and had the other sign for 6. In the projected form, second variation came within 10% of self-consistent runs for 56 of the 58 of those that had both."}, "notes": ["In the calculated order, spins are opposed in half of the Fe–Fe pairs at 3.03 Å and in all at 4.29 Å. The real crystal's pattern can be another.", "The anisotropy is for 0 K, and includes the dipolar energy. We haven't tested the orbital moments against measurements.", "The remaining notes are on the crystal's structure and ground state.", "r²SCAN puts the magnetic metals Cr, Fe and Co too low in energy beside many of their compounds, so one that has been made can seem unstable, most of all where that element is among its competing phases.", "r²SCAN can give a metal moments that are too large, or that the real one lacks, and can choose the wrong order."], "caution": "The crystal's structure or ground state is in some doubt; see the notes after the results.", "structure": {"origin_choice": 2, "cell": {"a": 4.291, "c": 7.02}, "sites": [["La", "2c", 0.25, 0.25, 0.3195], ["Fe", "2a", 0.75, 0.25, 0], ["Ge", "2c", 0.25, 0.25, 0.8115]], "relaxed_in": "r²SCAN", "starting_structure": "a calculated one from the Alexandria database"}, "values": {"anisotropy_constant_MJ_per_m3": 0.14, "anisotropy_energy_meV_per_magnetic_atom": 0.056, "easy_axis": "c", "hard_axis": "[110]", "direction_is_clear_of_the_k_point_error": true, "orbital_moments_μB": {"spins along c": {"Fe": 0.073}, "spins along [1 −1 0]": {"Fe": 0.069}}}, "ground_state": {"method": "r²SCAN", "program": "dft", "energy_above_hull_meV_per_atom": 147, "magnetic_order": "antiferromagnetic"}, "notes_on_the_results": {"notes": ["Spin–orbit coupling is added to the collinear state by second variation. In r²SCAN the spin moments within atomic spheres are Fe ±2.72 μB.", "The easiest direction is c. Spins along [1 −1 0] cost 0.056 meV per magnetic atom more, and along [110], the hardest, 0.131. The barrier between the first two is K = 0.139 MJ/m³, to within about 0.021 from the k-points and how they are summed. The order has less symmetry than the crystal, and these directions are for one of its domains.", "In meV per magnetic atom, the energy along [1 −1 0] less that along c is made of +0.085 from spin–orbit coupling in second variation with smearing, −0.002 from removing the smearing and −0.026 from the dipolar fields between the atoms (without a sample's shape). Half the change in each element's spin–orbit energy is La +0.133, Fe −0.067, Ge +0.017. That splits what two elements cause together equally between them, and would add up to the first part if second order were exact.", "Orbital moments are means over a site's atoms, projected on orthogonalised (Löwdin) atomic orbitals, in second variation, and positive where parallel to the atom's spin.", "The dipolar part is summed over the spin density of the run without spin–orbit coupling. It leaves out each atom's field on itself, taking an atom to be all the points that lie nearest to it. With touching spheres as the atoms, it would be −0.025 meV per magnetic atom, in place of −0.026.", "In its projected form, r²SCAN sees the spin density only along the direction that is being tested, so a tilt of the spins away from that direction has no exchange field.", "The finest k-mesh has 1,536 points. The directions' energies are summed on it by tetrahedra, which have no smearing but converge more slowly with the k-mesh. The density, the spin and orbital moments and the elements' shares have a Gaussian smearing of 0.1 eV. The PAW data and the cutoff, of 561 eV, are the defaults of the DFT code.", "The remaining notes are on the crystal's structure and ground state.", "In its magnetic order, a distortion strains the crystal by up to 0.7%, which is averaged out in the structure that is given."]}, "run_times": {"this_property": ["r²SCAN single point (12 atoms, 192 k-points, spin-polarised): 31 s on 8 vCPUs (Intel Xeon).", "NumPy and SciPy, dipolar sum over the spin density: 5 s on 8 vCPUs (Intel Xeon).", "r²SCAN single point with force-theorem magnetic anisotropy, continued from the converged state (12 atoms, 192 k-points, 1,536-point k-mesh for the non-self-consistent bands, spin-polarised): 7.5 min on 8 vCPUs (Intel Xeon).", "Together these used 65 vCPU-minutes."]}}